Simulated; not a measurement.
{"formula": "MnPdZn2", "space_group": "I4/mmm", "property": "magnetic ground state among collinear orders", "method": {"name": "r²SCAN", "program": "dft", "known_error": "On metals of V to Ni other than oxides and halides in our tests, it told rightly whether a magnet has a net moment or is an antiferromagnet in 82 of 96, made strong magnets' net moments 14% too large on average, and gave moments to 13 of 22 that have no magnetic order. Its competing phases and elements may have used any of our builds. Put on one zero, their energies agreed within 0.13 meV per atom in nine of ten, but about one magnetic run in fifty ended in another state."}, "notes": ["The moments are spins alone, and a site's is that within a sphere whose radius is about 0.4 of its atom's shortest bond.", "Plain r²SCAN's moments in the antiferromagnetic metals that we tested were about right where the measured ones are large, but 1 to 2 μB too high where those are about 2 μB or less. Plain r²SCAN also gives moments, small or large, to many metals that have no magnetic order."], "caution": "Some of these results are doubtful; see the notes after them.", "values": {"magnetic_order": "antiferromagnetic", "kind_of_order_is_decided_in_this_method": true, "net_moment_μB_per_formula_unit": 0.0, "site_moments_μB": {"Mn": [4.0, -4.0]}, "list_of_orders": [{"order": "the ground state's order (spins opposed in half of the Mn–Mn pairs at 3.87 Å and half at 4.68 Å)", "energy_meV_per_magnetic_atom": -59}, {"order": "parallel spins", "energy_meV_per_magnetic_atom": 0}, {"order": "spins opposed in none of the Mn–Mn pairs at 3.87 Å and all at 4.68 Å", "energy_meV_per_magnetic_atom": 31}, {"order": "spins opposed in all of the Mn–Mn pairs at 3.87 Å and half at 4.68 Å", "energy_meV_per_magnetic_atom": 87}]}, "structure": {"cell": {"a": 3.867, "c": 7.594}, "sites": [["Mn", "2a", 0, 0, 0], ["Pd", "2b", 0, 0, 0.5], ["Zn", "4d", 0, 0.5, 0.25]], "relaxed_in": "r²SCAN", "starting_structure": "a calculated one from the Open Quantum Materials Database"}, "ground_state": {"method": "r²SCAN", "program": "dft", "energy_above_hull_meV_per_atom": 0}, "notes_on_the_results": {"notes": ["By their coarse meshes of k-points, the list's energies can be several meV off.", "Spins are opposed in half of the Mn–Mn pairs at 3.87 Å and in half at 4.68 Å. The spins form (100) layers 1.9 Å apart, two up and two down.", "This is the lowest state found from 11 collinear starts. The list's distances and energies, per Mn, are from rougher runs with fewer k-points, on one structure close to the final one. With the two compared states relaxed and with the full k-points, this state lies 56 meV per Mn below parallel spins.", "In its magnetic order, a distortion strains the crystal by up to 1.9% and shifts atoms by up to 0.03 Å, which is averaged out in the structure that is given."]}}